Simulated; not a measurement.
{"formula": "Sc5CSe2", "space_group": "Pbam", "property": "Bader charges", "method": {"name": "r²SCAN, with Bader's analysis of the density", "program": "our DFT code", "known_error": "In our tests on over 100 crystals, our DFT code's and VASP's mean charges of an element differed by 0.01 e in the median, and by about 0.3 e at most, in perchlorates, where our DFT code's match a calculation with all the electrons."}, "notes": ["Sites are numbered by element in the order of the structure's list, and are given only where an element's atoms differ by 0.05 e or more.", "A Bader charge is not an oxidation state: in a salt it's usually smaller, and in an alloy it also counts how the atoms share the space.", "Our own script averages the atoms' charges, and gives any maximum of the density on a bond between two like atoms of a non-metal or metalloid to those atoms.", "Electrons between the atoms, as in an electride, count as an atom's unless the density has a maximum there."], "caution": "The crystal's structure or ground state is in some doubt; see the notes after the results.", "values": {"mean_charges_e": {"Sc": 1.19, "C": -2.47, "Se": -1.75}, "charges_of_unlike_sites_e": {"Sc1": 0.38, "Sc2": 1.37, "Sc3": 1.42}, "mean_basin_volumes_Å3": {"Sc": 14.4, "C": 19.5, "Se": 28.7}}, "structure": {"cell": {"a": 8.314, "b": 10.267, "c": 3.483}, "sites": [["Sc", "2a", 0, 0, 0], ["Sc", "4g", 0.0952, 0.2932, 0], ["Sc", "4h", 0.1695, 0.5505, 0.5], ["C", "2c", 0, 0.5, 0], ["Se", "4h", 0.1428, 0.8192, 0.5]], "relaxed_in": "r²SCAN", "starting_structure": "a calculated one from the Alexandria database"}, "ground_state": {"method": "r²SCAN", "program": "our DFT code", "energy_above_hull_meV_per_atom": 65, "magnetic_order": "antiferromagnetic"}, "notes_on_the_results": {"notes": ["The remaining notes are on the crystal's structure and ground state.", "Only some starts reach its moments, and DFT often gives such a metal moments that the real one lacks, so this one's may not be real."]}, "run_times": {"this_property": ["Our DFT code, r²SCAN single point with Bader charges (32 atoms, 144 k-points, spin-polarised): 95 s on 16 vCPUs (AMD EPYC)."]}}